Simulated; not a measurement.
{"series": "Guests making the same hops into vacancies of amorphous Ti₃₈B₂₅N₃₇, in which only the guest changes", "guest": "Y", "host": "amorphous Ti₃₈B₂₅N₃₇", "what": "One Y atom on a site of Ti, hopping into a vacancy of that site's element beside it. A real glass needn't diffuse by vacancies, which can close up, above all when it's warm.", "method": "Plane-wave PAW DFT in our DFT code, in neutral cells at the host's own lattice, with a Gaussian smearing of 0.1 eV and no vibrational terms. r²SCAN relaxed the atoms to about 0.025 eV/Å, and ran climbing-image elastic bands to 0.06, at the one k-point (¼, ¼, ¼) and without the program's default test that a top has only one unstable direction. Its energies are single points with a search for lower electronic states, on a shifted 2×2×2 mesh, with a smooth cutoff centred on 510 eV, and are extrapolated to no smearing. PBEsol and RPBE have the same structures, scaled to the host's volume in that functional, with no relaxation or search of their own, so a very low barrier can come out negative. They start from r²SCAN's state, or for a foreign guest from V to Ni afresh, with a moment on it.", "search": "The learned potential PET-MAD-S 1.6 tried 24 random vacancies, each with up to three of its nearest like atoms. 24 stayed open at both ends of a hop with a barrier, and each took its easiest such hop. r²SCAN ran 12 of them for the host's own atom, and these are among those that it confirmed. So they aren't a fair sample of all its sites, and probably favour that atom over a guest. A guest starts from that atom's band. The potential also relaxed three bowed paths for it, and r²SCAN ran the lowest that went another way, if that was about as low. Other neighbours' hops, and the vacancy's way back round the guest, weren't tried.", "definitions": "The substitution energy is that of exchanging a host atom for the guest, with both elements as reservoirs. It and the binding count from any lower state to which the host relaxed once its atom was put back (host_settled_by_eV). A vacancy's formation energy is against its own element too. The binding is positive where the guest makes the vacancy cheaper to form. The barrier is the path's top over its start. The activation over the host's own atom is the guest's barrier, less that atom's on the same hop and less the binding. An element's reference is its crystal, relaxed in each functional: hexagonal close-packed Y (μB an atom: 0.7 in r²SCAN, though the real metal is no magnet); hexagonal close-packed Ti. A rate is (kT/h) exp(−barrier/kT), with that prefactor assumed, for a guest that is already at the start. It ignores the hop back, and so is no rate of diffusion. Neighbours lie within 0.45 Å of the sum of the two covalent radii. Charges and volumes are Bader's, and are null where the program warned of unstable basins at or beside the guest, and for Be, whose charges proved erratic. Moments are Hirshfeld's, and in a host that is otherwise no magnet a small one on the cell alone may be an artefact. atoms_near lists those within 3.6 Å of the guest, by their x, y and z from it in Å. band is at the one k-point, and gives each image's distance of the guest from its start in Å, and its energy in eV. Of the other bands, an unfinished one was usually stopped as too high, so its top is no saddle, and one to no well ends under 0.05 eV below its top. band's_warnings are the program's own codes. estimated_change_at_a_relaxed_volume_eV comes from the pressures and the bulk modulus, and isn't included in any value.", "lab_check": "This sort of host hasn't been checked. In metallic glasses, changes between guests in the main method's mean activation over the host's own atom missed those in measured activation energies of diffusion by 105% of their size.", "known_errors": "Sites differ, and one guest's barriers in one host scatter by a median 60% of their mean. A missed path leaves a barrier too high. Twice as many bowed paths from another seed moved 48 barriers by a mean of 0.000 eV (0.0% of their mean size). Going from the one k-point to the mesh moved 1309 barriers of voids and vacancies by a mean of 0.05 eV (5% of their mean size), and a 3×3×3 mesh then moved 16 voids' barriers by a mean of 0.02 eV (1% of their mean size). VASP's r²SCAN, on the same structures, differed from 23 barriers by a mean of 0.005 eV (0.5% of their mean size). The test of a top's order left 13 voids' barriers unchanged, 12 of them in metallic glasses. Three more, in trial cells of nitrides, gave no comparison, as the repeat found a lower start. No larger cell was tried.", "the_host": {"cells": "3 periodic cells with no surface, chosen from four or five for a low energy and no strong Bragg peak, though so small a cell can be partly ordered or demixed. Learned potentials quenched them from the melt (NEP89, under 1 GPa, at about 7 and 8 K/ps; PET-MAD-S 1.6 at about 300 K/ps), with springs to keep hot anions from pairing. The learned PET-MAD-S 1.6 annealed each briefly and kept whichever of 400 or more local disturbances, swaps of unlike atoms among them, lowered it, and r²SCAN relaxed it to about zero stress. Such a glass can still settle further, and a deposited film can be more porous, less pure or crystalline.", "atoms_in_a_cell": {"B": 30, "N": 45, "Ti": 45}, "in_r²SCAN_without_spin": {"density_g_cm3": 4.27, "one_cell's_rough_bulk_modulus_GPa": 180, "states_at_the_Fermi_level_per_eV_and_atom": 0.31, "mean_Bader_charges_e": {"B": 0.27, "N": -1.88, "Ti": 1.7}}}, "over_the_hops": {"on_Ti_sites": {"substitution_energy_eV": {"count": 4, "mean": {"r²SCAN": 0.99, "PBEsol": 0.96, "RPBE": 0.9}, "r²SCAN's_range": [-0.15, 2.17], "r²SCAN's_standard_error": 0.5, "methods'_agreement_beyond_0.05_eV": {"on_each_member's_sign": {"agree": 4, "disagree": 0}, "on_each_pair's_order": {"agree": 6, "disagree": 0}}}, "binding_to_the_vacancy_eV": {"count": 2, "mean": {"r²SCAN": 0.81, "PBEsol": 0.72, "RPBE": 0.75}, "r²SCAN's_range": [0.76, 0.87], "r²SCAN's_standard_error": 0.06, "methods'_agreement_beyond_0.05_eV": {"on_each_member's_sign": {"agree": 2, "disagree": 0}, "on_each_pair's_order": {"agree": 0, "disagree": 0, "too_close_to_tell": 1}}}, "barrier_eV": {"count": 3, "mean": {"r²SCAN": 0.27, "PBEsol": 0.3, "RPBE": 0.31}, "r²SCAN's_range": [0.11, 0.48], "r²SCAN's_standard_error": 0.11, "methods'_agreement_beyond_0.05_eV": {"on_each_member's_sign": {"agree": 3, "disagree": 0}, "on_each_pair's_order": {"agree": 3, "disagree": 0}}}, "activation_over_the_host's_own_atom_eV": {"count": 2, "mean": {"r²SCAN": -1.59, "PBEsol": -1.54, "RPBE": -1.47}, "r²SCAN's_range": [-1.86, -1.32], "r²SCAN's_standard_error": 0.27, "methods'_agreement_beyond_0.05_eV": {"on_each_member's_sign": {"agree": 2, "disagree": 0}, "on_each_pair's_order": {"agree": 1, "disagree": 0}}}}}, "hops": [{"hop": 1, "cell": 1, "between_sites_of": "Ti", "no_binding": "Beside the vacancy the guest led to an arrangement that is lower for the host's own atom too, and that gain would count as binding.", "doubts": ["Some of these results are doubtful; see the notes after them."], "barrier_eV": {"r²SCAN": 0.21, "PBEsol": 0.25, "RPBE": 0.27}, "end_over_start_eV": {"r²SCAN": -0.73, "PBEsol": -0.72, "RPBE": -0.64}, "substitution_energy_eV": {"r²SCAN": 1.36, "PBEsol": 1.28, "RPBE": 1.23}, "barrier_of_the_host's_own_atom_eV": {"r²SCAN": 1.59, "PBEsol": 1.57, "RPBE": 1.51}, "vacancy's_formation_energy_with_no_guest_eV": {"PBEsol": 3.95, "RPBE": 3.15}, "log10_of_the_hop's_rate_per_s": {"100 °C": {"r²SCAN": 10.1, "PBEsol": 9.4, "RPBE": 9.2, "spread": 0.9}, "400 °C": {"r²SCAN": 11.6, "PBEsol": 11.2, "RPBE": 11.1, "spread": 0.5}}, "in_r²SCAN": {"with_no_vacancy": {"distance_from_the_site_Å": 0.2, "neighbours": {"B": {"count": 2, "shortest_Å": 2.53, "mean_Å": 2.57}, "N": {"count": 4, "shortest_Å": 2.17, "mean_Å": 2.33}, "Ti": {"count": 11, "shortest_Å": 2.91, "mean_Å": 3.26}}, "charge_e": 1.65, "volume_Å³": 13.7, "moment_μB": 0.0}, "at_the_start": {"neighbours": {"B": {"count": 3, "shortest_Å": 2.52, "mean_Å": 2.71}, "N": {"count": 4, "shortest_Å": 2.22, "mean_Å": 2.34}, "Ti": {"count": 9, "shortest_Å": 2.92, "mean_Å": 3.34}}, "charge_e": 1.88, "volume_Å³": 13.8, "moment_μB": 0.0, "cell's_moment_μB": 1.3, "atoms_near": "N -1.33 1.19 1.32; N -1.13 1.50 -1.38; N 1.75 1.17 1.03; N -2.07 -1.30 0.01; B 0.07 -1.59 -1.95; B 2.29 -0.16 1.27; Ti 0.38 2.69 1.06; Ti -1.98 -0.31 -2.14; B -0.01 -0.34 -2.98; Ti -0.98 -2.91 -0.54; Ti 1.94 -2.50 -0.46; Ti -2.29 2.27 -0.11; Ti -2.98 -0.07 1.41; N 0.26 -3.19 1.08; N 2.86 -1.11 -1.51; Ti 1.58 -2.08 2.41"}, "at_the_top": {"neighbours": {"B": {"count": 3, "shortest_Å": 2.45, "mean_Å": 2.61}, "N": {"count": 5, "shortest_Å": 2.26, "mean_Å": 2.57}, "Ti": {"count": 10, "shortest_Å": 2.89, "mean_Å": 3.43}}, "charge_e": 1.9, "volume_Å³": 14.0, "moment_μB": 0.0, "cell's_moment_μB": 1.2, "atoms_near": "N -1.55 1.28 -1.03; N 1.42 0.95 1.56; B -0.38 -1.90 -1.51; N -1.60 0.85 1.68; B 1.90 -0.40 1.78; B -0.47 -0.70 -2.61; N 2.31 -1.28 -0.98; Ti -0.01 2.43 1.57; N -2.54 -1.55 0.37; Ti -2.41 -0.60 -1.70; N 0.49 0.21 -3.04; Ti 1.51 -2.79 0.04; Ti -2.64 1.96 0.33; Ti -1.40 -3.09 -0.03; N 2.61 1.60 -1.56; Ti 2.75 2.18 0.33; Ti 1.61 -1.65 -2.74"}, "moving_most_across_the_top": "the guest", "at_the_end": {"neighbours": {"B": {"count": 3, "shortest_Å": 2.55, "mean_Å": 2.65}, "N": {"count": 5, "shortest_Å": 2.33, "mean_Å": 2.37}, "Ti": {"count": 9, "shortest_Å": 3.03, "mean_Å": 3.27}}, "charge_e": 1.93, "volume_Å³": 13.0, "moment_μB": 0.0, "cell's_moment_μB": 0.9}, "jump_Å": 1.74, "neighbours_left_behind": 6, "other_atoms_that_moved_over_1_Å": [], "band": [[0.0, 0.0], [0.1, 0.03], [0.5, 0.15], [0.7, 0.19], [0.9, 0.1], [1.3, -0.35], [1.6, -0.66], [1.7, -0.73]], "moved_with_spin": false, "rise_in_the_cell's_pressure_from_start_to_top_GPa": -0.32, "estimated_change_at_a_relaxed_volume_eV": {"barrier": 0.02}}, "notes_on_the_results": {"doubts": ["At the start, a host atom lies over 1 Å from its place in the hop of the host's own atom.", "At the end, a host atom lies over 1 Å from its place in the hop of the host's own atom."]}}, {"hop": 2, "cell": 2, "between_sites_of": "Ti", "barrier_eV": {"r²SCAN": 0.48, "PBEsol": 0.56, "RPBE": 0.53}, "end_over_start_eV": {"r²SCAN": -0.61, "PBEsol": -0.55, "RPBE": -0.34}, "substitution_energy_eV": {"r²SCAN": -0.15, "PBEsol": -0.13, "RPBE": -0.12}, "binding_to_the_vacancy_eV": {"r²SCAN": 0.76, "PBEsol": 0.62, "RPBE": 0.76}, "activation_over_the_host's_own_atom_eV": {"r²SCAN": -1.86, "PBEsol": -1.85, "RPBE": -1.75}, "barrier_of_the_host's_own_atom_eV": {"r²SCAN": 1.58, "PBEsol": 1.79, "RPBE": 1.52}, "vacancy's_formation_energy_with_no_guest_eV": {"r²SCAN": 2.52, "PBEsol": 2.88, "RPBE": 2.03}, "log10_of_the_hop's_rate_per_s": {"100 °C": {"r²SCAN": 6.4, "PBEsol": 5.3, "RPBE": 5.8, "spread": 1.1}, "400 °C": {"r²SCAN": 9.6, "PBEsol": 8.9, "RPBE": 9.2, "spread": 0.7}}, "in_r²SCAN": {"with_no_vacancy": {"distance_from_the_site_Å": 0.3, "neighbours": {"B": {"count": 5, "shortest_Å": 2.48, "mean_Å": 2.68}, "N": {"count": 5, "shortest_Å": 2.21, "mean_Å": 2.42}, "Ti": {"count": 8, "shortest_Å": 3.05, "mean_Å": 3.41}}, "charge_e": 1.89, "volume_Å³": 13.4, "moment_μB": 0.0}, "at_the_start": {"neighbours": {"B": {"count": 5, "shortest_Å": 2.55, "mean_Å": 2.68}, "N": {"count": 5, "shortest_Å": 2.25, "mean_Å": 2.4}, "Ti": {"count": 6, "shortest_Å": 3.27, "mean_Å": 3.45}}, "charge_e": 2.0, "volume_Å³": 13.9, "moment_μB": 0.0, "atoms_near": "N -0.44 0.94 -1.99; N -1.10 0.25 2.00; N -0.19 -2.11 -0.92; N 2.33 -0.10 0.90; B 2.35 0.99 -0.05; B 0.79 0.26 -2.42; N 0.26 2.32 1.20; B -0.15 1.36 2.28; B 1.35 2.40 0.16; B 2.25 0.53 -1.67; Ti 1.80 -0.70 2.64; Ti -1.77 -1.47 2.38; Ti -1.35 -1.61 -2.62; N -2.98 -1.67 0.70; Ti 1.65 -2.03 -2.33; Ti -1.84 -3.07 0.05; N 0.89 1.05 3.32"}, "at_the_top": {"neighbours": {"B": {"count": 4, "shortest_Å": 2.75, "mean_Å": 2.93}, "N": {"count": 5, "shortest_Å": 2.2, "mean_Å": 2.45}, "Ti": {"count": 8, "shortest_Å": 3.18}}, "charge_e": 2.09, "volume_Å³": 14.3, "moment_μB": 0.0, "atoms_near": "N 0.34 1.02 -1.92; N -0.34 0.16 2.18; N 0.52 -2.13 -0.84; N 0.95 2.21 1.26; B 0.63 1.26 2.36; B 1.53 0.23 -2.28; N -2.10 -1.63 0.78; B 3.00 0.84 0.05; B 2.08 2.31 0.25; N -2.84 1.22 -0.62; Ti -0.58 -1.73 -2.60; Ti -0.99 -1.60 2.58; Ti -1.04 -3.12 0.16; N -2.06 -0.42 -2.56; N 3.16 -0.20 0.99; B 3.02 0.50 -1.60; B -2.89 0.59 -1.91"}, "moving_most_across_the_top": "the guest", "at_the_end": {"neighbours": {"B": {"count": 5, "shortest_Å": 2.72, "mean_Å": 2.92}, "N": {"count": 6, "shortest_Å": 2.28, "mean_Å": 2.42}, "Ti": {"count": 9, "shortest_Å": 3.14, "mean_Å": 3.5}}, "charge_e": 2.05, "volume_Å³": 13.1, "moment_μB": 0.0}, "jump_Å": 2.37, "neighbours_left_behind": 9, "other_atoms_that_moved_over_1_Å": [], "band": [[0.0, 0.0], [0.8, 0.5], [1.6, 0.13], [1.9, -0.03], [2.2, -0.33], [2.4, -0.48], [2.4, -0.47]], "band's_warnings": ["neb_end_point"], "other_bands'_tops_eV": ["0.50"], "moved_with_spin": false, "rise_in_the_cell's_pressure_from_start_to_top_GPa": -0.12, "estimated_change_at_a_relaxed_volume_eV": {"barrier": 0.01}}}, {"hop": 3, "cell": 2, "between_sites_of": "Ti", "barrier_eV": {"r²SCAN": 0.11, "PBEsol": 0.07, "RPBE": 0.13}, "end_over_start_eV": {"r²SCAN": -0.44, "PBEsol": -0.52, "RPBE": -0.49}, "substitution_energy_eV": {"r²SCAN": 0.58, "PBEsol": 0.54, "RPBE": 0.52}, "binding_to_the_vacancy_eV": {"r²SCAN": 0.87, "PBEsol": 0.81, "RPBE": 0.74}, "activation_over_the_host's_own_atom_eV": {"r²SCAN": -1.32, "PBEsol": -1.24, "RPBE": -1.2}, "barrier_of_the_host's_own_atom_eV": {"r²SCAN": 0.56, "PBEsol": 0.5, "RPBE": 0.58}, "vacancy's_formation_energy_with_no_guest_eV": {"r²SCAN": 2.94, "PBEsol": 3.47, "RPBE": 2.65}, "log10_of_the_hop's_rate_per_s": {"100 °C": {"r²SCAN": 11.4, "PBEsol": 11.9, "RPBE": 11.2, "spread": 0.7}, "400 °C": {"r²SCAN": 12.3, "PBEsol": 12.6, "RPBE": 12.2, "spread": 0.4}}, "in_r²SCAN": {"with_no_vacancy": {"distance_from_the_site_Å": 0.2, "neighbours": {"B": {"count": 3, "shortest_Å": 2.43, "mean_Å": 2.59}, "N": {"count": 6, "shortest_Å": 2.23, "mean_Å": 2.38}, "Ti": {"count": 10, "shortest_Å": 2.89, "mean_Å": 3.29}}, "charge_e": 1.82, "volume_Å³": 11.9, "moment_μB": 0.0}, "at_the_start": {"neighbours": {"B": {"count": 3, "shortest_Å": 2.54, "mean_Å": 2.65}, "N": {"count": 6, "shortest_Å": 2.24, "mean_Å": 2.39}, "Ti": {"count": 12, "shortest_Å": 2.84, "mean_Å": 3.59}}, "charge_e": 1.98, "volume_Å³": 12.7, "moment_μB": 0.0, "cell's_moment_μB": 0.8, "atoms_near": "N -1.83 -0.97 0.83; N 1.12 0.54 1.90; N 0.41 0.10 -2.25; N 2.20 -0.86 -0.10; N 0.69 2.31 -0.59; B 2.28 -0.07 1.13; B -2.20 0.23 1.46; N 0.24 -2.51 -1.00; B -0.21 2.68 0.54; Ti 1.63 -1.31 -1.93; Ti -2.89 -0.21 -0.82; N -2.34 1.72 -1.20; Ti 2.19 2.29 1.02; Ti 1.63 1.75 -2.36; N -1.93 0.87 2.70; Ti -2.52 2.30 0.73"}, "at_the_top": {"neighbours": {"B": {"count": 3, "shortest_Å": 2.53, "mean_Å": 2.76}, "N": {"count": 6, "shortest_Å": 2.23, "mean_Å": 2.43}, "Ti": {"count": 7, "shortest_Å": 2.88, "mean_Å": 3.4}}, "charge_e": 2.03, "volume_Å³": 13.1, "moment_μB": 0.0, "cell's_moment_μB": 0.8, "atoms_near": "N -2.14 -0.17 0.57; N 0.23 -1.75 -1.40; N 1.08 1.35 1.51; N 2.25 -0.06 -0.48; N 0.13 0.98 -2.32; B 2.29 0.79 0.74; B -2.22 1.16 1.05; Ti 1.60 -0.27 -2.38; N 1.40 -1.62 2.03; B 1.04 -2.76 -0.74; Ti -2.82 0.73 -1.14; B 1.44 -2.82 1.12; Ti -1.40 -2.83 -1.31; Ti 1.90 0.10 2.87; N 0.66 3.27 -0.91; N -1.96 1.75 2.32; Ti -2.63 -1.55 1.74; B -0.27 3.52 0.20; B -1.36 -3.12 0.98; Ti 3.18 -1.52 0.60"}, "moving_most_across_the_top": "the guest", "at_the_end": {"neighbours": {"B": {"count": 6, "shortest_Å": 2.57, "mean_Å": 2.75}, "N": {"count": 5, "shortest_Å": 2.22, "mean_Å": 2.32}, "Ti": {"count": 7, "shortest_Å": 3.1, "mean_Å": 3.28}}, "charge_e": 1.96, "volume_Å³": 12.6, "moment_μB": 0.0}, "jump_Å": 1.81, "neighbours_left_behind": 10, "other_atoms_that_moved_over_1_Å": [], "band": [[0.0, 0.0], [0.2, 0.04], [0.6, 0.11], [0.9, 0.15], [1.2, 0.02], [1.6, -0.25], [1.7, -0.37], [1.8, -0.42]], "moved_with_spin": false, "rise_in_the_cell's_pressure_from_start_to_top_GPa": -0.14, "estimated_change_at_a_relaxed_volume_eV": {"barrier": 0.0}}}, {"hop": 4, "cell": 3, "between_sites_of": "Ti", "no_barrier": "The guest hardly rests at its start, as its path rises by under 0.05 eV, on the band or in the single points.", "no_binding": "The guest's places with and without the vacancy are 1.2 Å apart, so the difference between two sites might count as binding.", "substitution_energy_eV": {"r²SCAN": 2.17, "PBEsol": 2.14, "RPBE": 1.99}, "barrier_of_the_host's_own_atom_eV": {"r²SCAN": 1.06, "PBEsol": 1.11, "RPBE": 1.04}, "vacancy's_formation_energy_with_no_guest_eV": {"PBEsol": 3.96, "RPBE": 3.14}, "in_r²SCAN": {"with_no_vacancy": {"distance_from_the_site_Å": 0.1, "neighbours": {"B": {"count": 3, "shortest_Å": 2.55, "mean_Å": 2.56}, "N": {"count": 5, "shortest_Å": 2.18, "mean_Å": 2.36}, "Ti": {"count": 8, "shortest_Å": 2.95, "mean_Å": 3.2}}, "charge_e": 1.78, "volume_Å³": 12.1, "moment_μB": 0.0}, "at_the_start": {"neighbours": {"B": {"count": 4, "shortest_Å": 2.37, "mean_Å": 2.86}, "N": {"count": 5, "shortest_Å": 2.16, "mean_Å": 2.39}, "Ti": {"count": 9, "shortest_Å": 3.01, "mean_Å": 3.51}}, "charge_e": 1.93, "volume_Å³": 13.6, "moment_μB": 0.0, "atoms_near": "N -0.91 1.09 -1.63; N -1.00 1.09 1.70; N 2.14 -0.81 -0.33; B -1.00 -0.30 2.12; N -0.25 -2.54 0.01; N 1.89 1.90 -0.14; B -0.92 0.03 -2.64; Ti 1.84 -0.71 -2.27; Ti 1.56 -2.41 1.24; B 0.76 -2.88 -1.01; B 0.96 2.97 -0.39; Ti -1.52 -2.44 1.61; Ti -1.16 2.92 1.35; N 0.69 -2.39 -2.38; Ti 3.37 0.64 0.24; B 2.04 0.37 2.91"}}}], "run_times": ["r²SCAN relaxations and elastic bands in our DFT code, for a hop into a vacancy, 4 runs (119 atoms): 24 to 37 s each on one H200.", "searches for lower electronic states, and single points in r²SCAN, PBEsol and RPBE, in our DFT code, 6 runs (119 to 120 atoms): 26 to 88 s each on one H200.", "a search for paths on the learned potential PET-MAD-S 1.6, 4 runs (119 atoms): 67 to 727 s each on 4 vCPUs (AMD EPYC, Intel Xeon).", "r²SCAN relaxations and elastic bands in our DFT code, for a hop into a vacancy, 4 runs (119 atoms): 26 to 70 s each on one H100.", "searches for lower electronic states, and single points in r²SCAN, PBEsol and RPBE, in our DFT code, 9 runs (119 to 120 atoms): 33 to 120 s each on one H100.", "r²SCAN relaxations in our DFT code, of a guest on the host's site, 4 runs (120 atoms): 125 to 227 s each on 8 vCPUs (AMD EPYC 9755, Intel Xeon).", "r²SCAN relaxation of an element's crystal in our DFT code, 2 runs (2 atoms): 12 to 22 s each on 8 vCPUs (AMD EPYC).", "PBEsol relaxation of an element's crystal in our DFT code, 2 runs (2 atoms): 8 to 14 s each on 8 vCPUs (AMD EPYC).", "RPBE relaxation of an element's crystal in our DFT code, 2 runs (2 atoms): 8 to 13 s each on 8 vCPUs (AMD EPYC)."]}